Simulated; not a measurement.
{"step": "Zr(CH3)I3* → ZrI3* + CH3*", "face": "D0₂₃-ZrAl₃(110)", "about": "Part of a network of reactions for the thermal atomic layer deposition of ZrAl3 on itself. The slab was cut from the crystal at rev-vdW-DF2's lattice (a = 4.007, c = 17.296 Å), and is 8.6 Å thick, with its lowest 57% of atoms held and Al outermost. In rev-vdW-DF2 it had the lowest surface energy of 26 endings of 5 low-index faces that aren't polar, each in its smallest cell, at chemical potentials midway between those of the film's equilibria with its two neighbouring solids. In rev-vdW-DF2's tests of this slab with Cl, CO and an adatom, a finer k-mesh than the energies' moved an energy of adsorption by up to 0.03 eV (1.9%), a wider cell (where the site was the same) by 0.01 eV (0.7%), and more held layers by 0.05 eV (3.6%), where the percentages are of those energies' mean size. The film is taken to be this form of the crystal, though it may grow in another, or be amorphous.", "method": "Plane-wave PAW DFT in our DFT code. rev-vdW-DF2 made the structures and vibrations, from starts that learned potentials proposed, and r²SCAN+rVV10, optB88-vdW and RPBE are single points on those structures. optB88-vdW is close kin to rev-vdW-DF2, so their agreement shows little, and RPBE has no dispersion, so it binds large fragments too weakly. A star marks what is adsorbed. Each fragment is alone in its cell on a clean face, where a film that grows is crowded and rough. Energies are electronic, with no zero-point energy unless they say so. The slab is Al66Zr18, with its lowest 48 atoms held, in a cell of 1.47 nm² by 25 Å, with a dipole correction. Its k-mesh is 2×2 shifted for structures and 3×3 shifted for energies, which are extrapolated from a Gaussian smearing of 0.2 eV. Each energy had a search for lower electronic states. rev-vdW-DF2's also tested for a magnet, and the other methods have spin only where it found one. Wavenumbers are with the slab held still, so by the reduced mass the stretch of a bond to one of its atoms is too low, by up to about half where that atom is much the lighter. Reactants and products are each at their lowest found, and apart, from runs that aren't among those timed here. Atoms count as bonded within 1.22 times the sum of their covalent radii plus 0.1 Å, and hollows of different stacking aren't told apart.", "search": "The learned potential PET-MAD began 18 scans and 40 guesses with the bonds half made, and refined the lowest, which it also tried at 24 other places. Another learned potential climbed from 32 copies of the lowest tops. DFT tried 3 of the lowest paths, and a lower one may exist. Moves between sites and conformers are taken to be faster than the step. One calculator jumped between all these structures, which is the likely cause of any warning on its trajectory's energy.", "known_errors": ["Against 15 barriers of small molecules on Ru, Rh, Ir and NiAl, derived from measurements (three are those of functionals that match molecular beams, one of them RPBE), the mean absolute error was 0.41 eV (46% of the mean size) in rev-vdW-DF2, 0.50 (55%) in r²SCAN+rVV10, 0.35 (39%) in optB88-vdW and 0.16 (18%) in RPBE. On average rev-vdW-DF2 put the 7 from the gas 0.56 eV (77%) too low, the 5 splittings on the surface 0.29 eV (31%) too low and the 3 recombinations 0.28 eV (22%) too high. In rev-vdW-DF2, 29 differences between them of over 0.2 eV (0.87 on average) were 58% off, and 86% had the right sign. So rev-vdW-DF2 missed our pass mark (0.2 eV and 25%, with differences under 50% off and 85% right in sign). RPBE met it. Trends between faces are barely tested. No measured case had a halogen, a precursor or a large ligand, or was on Mo or a silicide.", "In all 26 whole reactions that were checked against tabulated enthalpies (of metal halides, carbonyls and RuO₄), all four methods put the way from the gaseous precursor to the film too far uphill, by a mean 1.6 to 1.9 eV a molecule (47% to 57% of the mean size). Their spread doesn't show this error, and how it's shared among the steps is unknown.", "A random 162 steps were searched again on PET-MAD alone, about three times as hard and from another seed. In rev-vdW-DF2 its top was over 0.1 eV lower (about 14% of a typical barrier) in 24, and that much higher in 11. Only 10 of the lower ones were converged saddles that lead to the products, and those were at most 0.5 eV lower.", "As a test of the program alone, VASP made r²SCAN+rVV10 single points on the same structures for 1099 steps of smaller fragments without spin. Its barriers differed from our DFT code's by a mean 0.004 eV (0.6% of their mean size), and by at most 0.03."], "outcome": "The top is a saddle that was converged on DFT's forces, with a negative curvature along its mode. DFT relaxations from its two sides gave the structures before and after it. Those could stop at 0.05 eV/Å, so either may be a shelf and no true minimum.", "top_above_the_reactants_eV": {"rev-vdW-DF2": 0.61, "r²SCAN+rVV10": 0.74, "optB88-vdW": 0.56, "RPBE": 0.49, "range": "0.25 eV, 42% of their mean size (0.18 eV without RPBE)"}, "reaction_energy_eV": {"rev-vdW-DF2": 0.31, "r²SCAN+rVV10": 0.39, "optB88-vdW": 0.27, "RPBE": 0.03, "range": "0.36 eV, 144% of their mean size (0.12 eV without RPBE)", "signs": "too near zero to tell"}, "rates": {"about": "By transition-state theory, at kT/h over the highest in free energy of the top and the two sides, with no tunnelling, diffusion or count of equivalent paths. Where two fragments meet, a constant is per site, and is to be multiplied by both coverages. The adsorbate's atoms vibrate harmonically on a rigid slab, with imaginary modes and those under 50 cm⁻¹ raised to that, which understates the entropy of what is loosely bound.", "°C": [200, 300, 400], "forward": {"rev-vdW-DF2_zero_point_change_to_the_top_eV": -0.01, "rev-vdW-DF2_prefactor_over_the_top_at_300_°C_per_s": "1.6e+13", "log10_rate_constant_per_s": {"rev-vdW-DF2": [6.8, 8.0, 8.8], "r²SCAN+rVV10": [5.4, 6.8, 7.8], "optB88-vdW": [7.3, 8.4, 9.1], "RPBE": [8.1, 9.0, 9.7], "range": [2.7, 2.2, 1.9], "range_without_RPBE": [1.9, 1.6, 1.3]}}, "backward": {"rev-vdW-DF2_zero_point_change_to_the_top_eV": 0.0, "rev-vdW-DF2_prefactor_over_the_top_at_300_°C_per_s": "5.7e+11", "log10_rate_constant_per_s": {"rev-vdW-DF2": [8.6, 9.1, 9.5], "r²SCAN+rVV10": [8.1, 8.7, 9.1], "optB88-vdW": [8.6, 9.2, 9.5], "RPBE": [6.9, 7.8, 8.4], "range": [1.7, 1.4, 1.1], "range_without_RPBE": [0.5, 0.5, 0.4]}}}, "in_rev-vdW-DF2": {"apart": {"Zr(CH3)I3*": "Zr to 4 Al and 1 Zr; C to 1 Al; I to 1 Al (×3)", "ZrI3*": "Zr to 5 Al; I to 1 Al (×3)", "CH3*": "C to 1 Al"}, "along_the_path": {"before": {"eV_against_the_top_on_the_structures_mesh": -0.53, "parting_Zr1–C2_Å": 2.5, "bonded": "Zr to 4 Al and 1 Zr; C to 1 Al; I to 1 Al (×3)"}, "top": {"eV_against_the_top_on_the_structures_mesh": 0.0, "parting_Zr1–C2_Å": 3.89, "bonded": "Zr to 4 Al and 1 Zr; C to 1 Al; I to 1 Al (×2); I to 2 Al"}, "after": {"eV_against_the_top_on_the_structures_mesh": -0.01, "parting_Zr1–C2_Å": 4.02, "bonded": "Zr to 4 Al and 1 Zr; C to 1 Al; I to 1 Al (×3)"}}, "at_the_top": {"bonds_to_the_slab_Å": {"Zr1–Al(s)": [2.81, 3.08, 3.22, 3.49], "Zr1–Zr(s)": [3.07], "C2–Al(s)": [2.03], "I6–Al(s)": [2.79], "I7–Al(s)": [3.12, 3.25], "I8–Al(s)": [2.99]}, "own_bonds_Å": {"C2–H3": 1.1, "C2–H4": 1.1, "C2–H5": 1.1, "Zr1–I6": 2.92, "Zr1–I7": 2.91, "Zr1–I8": 2.79}, "bader_charge_e": -1.26, "bader_charges_e": {"Zr1": 1.23, "C2": -0.71, "H3": -0.01, "H4": -0.01, "H5": 0.0, "I6": -0.62, "I7": -0.57, "I8": -0.57}, "work_function_eV": {"clean": 4.21, "with_it": 4.39}, "d_band_centre_of_the_bonded_atoms_when_clean_eV": 1.24, "largest_move_of_a_slab_atom_Å": 0.24, "wavenumbers_cm-1": "8i 25 29 43 44 52 64 78 86 97 129 142 149 160 200 434 579 637 1148 1389 1398 2910 2981 2998", "structure_Å": "Zr1 0.00 0.00 1.53; C2 -0.08 3.84 2.13; H3 0.96 3.73 2.47; H4 -0.36 4.90 2.21; H5 -0.72 3.28 2.83; I6 -2.53 0.82 2.76; I7 -0.58 -2.67 2.53; I8 2.43 0.67 2.74; Zr(s) 0.10 0.74 -1.44; Al(s) -0.41 3.21 0.23; Al(s) -2.36 1.25 0.01; Al(s) 2.71 0.20 -0.20; Al(s) 0.80 -1.96 -0.32; Al(s) -1.24 -3.91 -0.25"}}, "run_times": ["a search for a fragment's poses with the learned potential PET-MAD (92 atoms): 565 s on 16 vCPUs (AMD EPYC).", "a search for a step's saddles with the learned potential PET-MAD (92 atoms): 1,559 s on 16 vCPUs (Intel Xeon).", "rev-vdW-DF2 search for a saddle and its ends in our DFT code, with the learned potential PET-MAD choosing the steps (92 atoms): 612 s on 16 vCPUs (AMD EPYC).", "rev-vdW-DF2 relaxation of a slab in our DFT code (84 atoms): 34 s on 16 vCPUs (Intel Xeon).", "rev-vdW-DF2 single point on a slab in our DFT code, with a search for lower electronic states, 3 runs (84 to 92 atoms): 63 to 338 s each on 16 vCPUs (AMD EPYC, Intel Xeon).", "r²SCAN+rVV10 single point on a slab in our DFT code, with a search for lower electronic states, 2 runs (84 to 92 atoms): 99 to 276 s each on 16 vCPUs (AMD EPYC, Intel Xeon).", "optB88-vdW single point on a slab in our DFT code, with a search for lower electronic states, 2 runs (84 to 92 atoms): 56 to 103 s each on 16 vCPUs (AMD EPYC, Intel Xeon).", "RPBE single point on a slab in our DFT code, with a search for lower electronic states, 2 runs (84 to 92 atoms): 31 to 35 s each on 16 vCPUs (AMD EPYC).", "searches for saddles and their ends with a learned potential, and not DFT (92 atoms): 38 s on one shared H100.", "rev-vdW-DF2 force constants of an adsorbate by finite differences in our DFT code, 2 runs (92 atoms): 254 to 299 s each on 16 vCPUs (AMD EPYC, Intel Xeon)."]}